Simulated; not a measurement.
{"formula": "K2AuSb", "space_group": "Cmcm", "property": "barrier to an ion's migration", "of": {"ion": "K", "charge": 1, "mechanism": "vacancy", "path": "the easiest that leads in all three directions"}, "method": {"name": "r²SCAN+rVV10 in a supercell, on paths from nudged elastic bands in the learned potential PET-OMat", "program": "The DFT code, with UPET 0.3.1 and ASE 3.30 for the paths", "known_error": "For vacancies of singly charged cations in eleven crystals in our tests, plain r²SCAN missed measured barriers by 0.1 eV on average, and at worst by 0.3 eV."}, "notes": ["The barrier is the least energy, above the lowest form of one isolated vacancy, at which the hops that were found join into one network in three directions. The energy to make the vacancy, its binding to other defects, and zero-point motion are left out.", "Each energy has its own size correction, for the strain between the defect and its periodic copies, which the potential finds in a cell of 320 atoms.", "Within one search, any second potential only recalculates the energies, with no atom moved, and its figures aren't given here.", "The search follows a limited number of forms and hops, and can miss a lower path.", "Fixed settings of the search for hops, unless a run says otherwise: BFGS relaxes the defect's forms to 0.015 eV/Å or for 150 steps, whichever comes first. Each hop is first relaxed halfway along, in up to 5 of the roomiest ways past the atoms in between. Only hops that may bear on a barrier, and a few more, get a band, by one of those ways. Another way gets one only if its middle lies below that band's top, so a lower way can be missed. A band starts with 5 to 9 images between its ends, and has springs of 1 eV/Å² and the improved tangent. FIRE moves it to 0.3 eV/Å or for 25 steps, and then, with its top image climbing and looser limits for the others, to 0.04 eV/Å or for 80 steps. A band that passes a resting place is split there. A top image that hasn't settled is then moved on its own, by BFGS. A hop is given up if its ends relax to other places, if over 0.12 eV/Å is left on its top image, or if an atom jumps over 2.2 Å between images. In a larger cell BFGS relaxes each form and saddle to 0.01 eV/Å or for 110 steps, with a saddle kept from moving along its unstable mode, or along its band if none is found. It counts as lost there if its fastest atom's distance to one of its 4 nearest neighbours changes by over 0.3 Å. Any band still running 120 minutes into the search is stopped, and so is any relaxation at 180 minutes.", "Fixed settings of the denser bands in PET-OMat: up to 12 hops that still have no saddle, and may decide the easiest path or the barrier that was asked for, get such bands from two starts, and keep the lower. Those have 7 to 35 images between their ends, whatever number the run has set, and springs of 5 eV/Å². FIRE moves them whole for up to 250 steps, and only then do their top images climb, by BFGS. They are given up 220 minutes into the search, and in this potential the search's other two limits on time are 180 minutes longer than usual.", "Fixed settings of DFT's correction of a hop: it takes up to 10 quasi-Newton steps, which start from the potential's force constants and move no atom over 0.2 Å. They end once the next is predicted to change the energy by under 0.02 eV, or 0.06 after the last that is allowed, and that change is added. A saddle whose first forces reach 0.15 eV/Å (rms) is also tested by a step off it, if any step is left.", "The values leave out spin–orbit coupling.", "The remaining notes are on the crystal's structure and ground state.", "Without spin–orbit coupling, a narrow gap in r²SCAN+rVV10 of a compound of Sb, Te, Hg or Tl can be too wide as well as too narrow."], "caution": "Some of these results are doubtful; see the notes after them.", "values": {"barrier_in_all_three_directions_eV": 0.24, "hops_calculated_in_DFT": [{"between": "two K sites", "length_Å": 4.16, "direction": "in the bc plane", "saddle_above_the_lowest_form_eV": 0.23}, {"between": "two K sites", "length_Å": 3.86, "saddle_above_the_lowest_form_eV": 0.24}], "neighbours_of_the_moving_ion": {"at_the_limiting_saddle": "2 Sb at 3.35 Å and 2 Au at 3.42 Å", "nearest_other_atom_there": "K at 3.77 Å", "nearest_Sb_there_had_they_not_moved": "3.06 Å", "nearest_Sb_when_it_is_on_its_lattice_site": "4 at 3.52 to 3.71 Å"}, "size_correction_in_the_barrier_eV": -0.01, "by_the_learned_potential_alone": {"barrier_in_all_three_directions_eV": 0.26, "energies_along_the_limiting_hop_without_size_correction_eV": [0.0, 0.05, 0.16, 0.24, 0.26, 0.22, 0.14, 0.05, 0.0], "limiting_hop_bows_by_Å": 0.0}}, "structure": {"cell": {"a": 10.383, "b": 7.841, "c": 6.458}, "sites": [["K", "8g", 0.1701, 0.3329, 0.25], ["Au", "4a", 0, 0, 0], ["Sb", "4c", 0, 0.7308, 0.25]], "relaxed_in": "r²SCAN+rVV10", "starting_structure": "a calculated one from the Materials Project"}, "ground_state": {"method": "r²SCAN+rVV10", "program": "dft", "energy_above_hull_meV_per_atom": 0, "magnetic_order": "none"}, "notes_on_the_results": {"notes": ["The supercell has 64 atoms and repeats every 13.0 Å, with the crystal's lattice held. The vacancy is made by removing K⁺, against a uniform background charge, so no polaron goes with it. PET-MAD was tried first, but didn't reach the saddle of a hop that might decide the barrier.", "The potential's own figures, the neighbours at the saddle and the size corrections come from structures that the learned potential PET-OMat relaxed and DFT didn't. The potential was trained on PBE, and has no notion of charge.", "For the lowest vacancy, the limiting saddle and the other saddle, DFT's energy is that of a structure which the potential relaxed and DFT didn't, since DFT's forces on it were already small. The path also needs 1 other kind of hop, with a lower saddle, which this calculation left to the potential.", "On the potential's vacancy and saddle, r²SCAN+rVV10 found forces of 0.03 eV/Å (rms), for which the change from relaxing, under 0.02 eV, was only estimated.", "Of 5 candidate hops, the potential has a finished band for 4. With no correction for the cell's size, it has the limiting hop's top at 0.26 eV. The lowest hops that this calculation left to the potential are one of 3.53 Å along a, with its top at 0.12 eV; one of 4.26 Å in the ab plane, at 0.30 eV. Those with no finished band include one of 5.46 Å, whose roughly relaxed middle lies at 2.13 eV.", "The easiest path, which crosses the crystal along c, takes 0.23 eV, by a calculation that rests partly on structures which only the potential PET-MAD relaxed."]}, "run_times": {"this_property": ["The learned potential PET-MAD, relaxations and nudged elastic bands for a vacancy's hops, then single points of the smaller cell in PET-OMat (63 atoms, at least 4 paths, minima and saddles relaxed again with 319 atoms): 3.4 min on 16 vCPUs (AMD EPYC).", "The learned potential PET-OMat, relaxations and nudged elastic bands for a vacancy's hops, then single points of the smaller cell in PET-MAD (63 atoms, at least 4 paths, minima and saddles relaxed again with 319 atoms): 71 s on 16 vCPUs (AMD EPYC).", "The learned potential PET-OMat, finite-difference Hessian to precondition DFT's steps, 3 runs (63 atoms): 23 to 25 s each on 4 vCPUs (Intel Xeon), summing to 71 s.", "r²SCAN+rVV10 single point, 3 runs (63 atoms, 1 k-point, charged cell): 14 to 17 s each on 16 vCPUs (AMD EPYC), summing to 45 s.", "Together these used 89 vCPU-minutes."]}}